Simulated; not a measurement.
{"material": "Pd(111) on Mo₂N(001) (anti-anatase structure)", "family": "metal films on ceramics with which they would react", "design": {"metal": "Pd(111)", "substrate": "Mo2N(001)"}, "interface": "Pd(111) on Mo₂N(001) (anti-anatase structure)", "metal_structure": "fcc", "model": "A clean film on a clean face, at 0 K. It is strained to a common cell with at least six of its atoms to a layer, and never to a smaller one or a multiple of that, even where the two lattices match, so it usually meets the face at many different sites. The work of adhesion is the work to part them, or twice the metal's surface energy if that is less. The contact angle follows from it by the Young–Dupré equation.", "method": "r²SCAN+rVV10 with PAW at 450 eV, in the DFT code. The learned potential PET-MAD searched for the face's reconstruction and the film's placing, and DFT relaxed the lowest that it found, with the ceramic's lower half held and the film's outer layers rigid. There is no dipole correction. Each material's crystal and surface energy, and an insulator's band edges, were calculated once beforehand, and aren't among this design's timed runs.", "check_against_measurements": {"summary": "This method failed its check. On 45 pairs that would react, changes in the work of adhesion were 1.3 J/m² from those of liquid drops, mostly read at second hand, where 0.45 was allowed and predicting none gives 0.94. Under half of the large changes had the right sign. The drops' works were divided by 0.78, for temperature. A real drop lies on the products of its reaction, while this film lies on the unreacted crystal. The angle was not scored, and the height and any barrier are unchecked.", "properties": {}}, "known_limit": "The work to part is the strained film's, while the metal's surface energy is the unstrained one. The contact angle, the cap on the work of adhesion and any interface energy therefore mix the two, and may be biased where the strain changes the film's area by over 5%, as it does in this cell. The size of that bias wasn't calculated.", "work_of_adhesion_J_per_m2": 3.64, "work_to_part_J_per_m2": 3.64, "work_to_part_before_sides_relax_J_per_m2": 4.06, "work_to_part_by_PET_MAD_J_per_m2": 3.05, "given_back_as_sides_relax_J_per_m2": {"film": 0.06, "ceramic": 0.36}, "contact_angle_degrees": 22, "metal_surface_energy_J_per_m2": 1.89, "ceramic_surface_energy_mean_of_both_faces_J_per_m2": 2.3, "first_layer_above_highest_ceramic_atom_angstrom": 2.22, "first_layer_to_nearest_ceramic_atom": {"Pd–Mo": {"least_angstrom": 2.55, "mean_angstrom": 2.67, "film_atoms": 15, "film_atoms_near_the_least": 15, "near_means_within_angstrom": 0.35}, "Pd–N": {"least_angstrom": 2.32, "mean_angstrom": 2.92, "film_atoms": 15, "film_atoms_near_the_least": 2, "near_means_within_angstrom": 0.35}}, "in_the_top_angstrom_of_a_cell_of_the_bare_face": "1 N and 2 Mo", "area_angstrom2": 90.2, "film_principal_strains": [-0.0237, -0.0606], "angle_as_laid_between_film_shortest_in_plane_bond_and_face_shortest_repeat_degrees": 12.5, "k_mesh": [3, 3, 1], "crystals": ["Mo₂N is indexed in I41/amd, with a = 4.248 Å, c = 7.903 Å, as DFT relaxed it. It started from the Crystallography Open Database's entry 1541975, which PET-MAD relaxed first."], "structure_relaxed_by_PET_MAD": {"cell_angstrom": [[4.248, 8.495, 0.0], [-8.495, 4.248, 0.0], [0.0, 0.0, 30.575]], "elements": ["Mo", "Mo", "Mo", "Mo", "Mo", "N", "N", "N", "N", "N", "Mo", "Mo", "Mo", "Mo", "Mo", "Mo", "Mo", "Mo", "Mo", "Mo", "N", "N", "N", "N", "N", "Mo", "Mo", "Mo", "Mo", "Mo", "Mo", "Mo", "Mo", "Mo", "Mo", "N", "N", "N", "N", "N", "Mo", "Mo", "Mo", "Mo", "Mo", "Mo", "Mo", "Mo", "Mo", "Mo", "N", "N", "N", "N", "N", "Mo", "Mo", "Mo", "Mo", "Mo", "Mo", "Mo", "Mo", "Mo", "Mo", "N", "N", "N", "N", "N", "Mo", "Mo", "Mo", "Mo", "Mo", "Mo", "Mo", "Mo", "Mo", "Mo", "N", "N", "N", "N", "N", "Mo", "Mo", "Mo", "Mo", "Mo", "Pd", "Pd", "Pd", "Pd", "Pd", "Pd", "Pd", "Pd", "Pd", "Pd", "Pd", "Pd", "Pd", "Pd", "Pd", "Pd", "Pd", "Pd", "Pd", "Pd", "Pd", "Pd", "Pd", "Pd", "Pd", "Pd", "Pd", "Pd", "Pd", "Pd", "Pd", "Pd", "Pd", "Pd", "Pd", "Pd", "Pd", "Pd", "Pd", "Pd", "Pd", "Pd", "Pd", "Pd", "Pd", "Pd", "Pd", "Pd", "Pd", "Pd", "Pd", "Pd", "Pd", "Pd", "Pd", "Pd", "Pd", "Pd", "Pd", "Pd"], "positions_angstrom": [[-4.236, 4.249, 5.77], [-4.236, 8.496, 5.77], [-8.483, 4.249, 5.77], [0.012, 4.249, 5.77], [0.012, 8.496, 5.77], [-4.248, 6.371, 5.5], [-4.248, 10.618, 5.5], [-0.001, 2.123, 5.5], [-0.001, 6.371, 5.5], [-0.001, 10.618, 5.5], [-2.124, 6.373, 5.861], [-2.124, 10.621, 5.861], [-6.372, 6.373, 5.861], [2.124, 6.373, 5.861], [-2.124, 2.125, 5.861], [-2.12, 4.246, 7.546], [-2.12, 8.494, 7.546], [-6.368, 4.246, 7.546], [-6.368, 8.494, 7.546], [2.127, 8.494, 7.546], [-4.248, 4.247, 7.765], [-4.248, 8.495, 7.765], [4.247, 8.495, 7.765], [-0.001, 4.247, 7.765], [-0.001, 8.495, 7.765], [-4.254, 6.371, 7.66], [-4.254, 10.619, 7.66], [-0.006, 2.124, 7.66], [-0.006, 6.371, 7.66], [-0.006, 10.619, 7.66], [-2.124, 6.372, 9.612], [-2.124, 10.619, 9.612], [-6.372, 6.372, 9.612], [2.124, 6.372, 9.612], [-2.124, 2.124, 9.612], [-2.124, 4.248, 9.722], [-2.124, 8.496, 9.722], [-6.372, 4.248, 9.722], [2.124, 4.248, 9.722], [2.124, 8.496, 9.722], [-4.248, 4.248, 9.832], [-4.248, 8.496, 9.832], [0.0, 0.0, 9.832], [0.0, 4.248, 9.832], [0.0, 8.496, 9.832], [-4.246, 6.372, 11.509], [-4.247, 10.607, 11.502], [-0.001, 2.118, 11.496], [0.003, 6.376, 11.494], [-4.246, 2.137, 11.498], [-2.124, 6.371, 11.717], [-2.128, 10.62, 11.701], [-6.38, 6.375, 11.718], [2.12, 6.374, 11.705], [-2.13, 2.124, 11.704], [-2.134, 4.254, 11.779], [-2.135, 8.492, 11.771], [-6.362, 4.261, 11.771], [2.134, 4.25, 11.781], [2.127, 8.499, 11.781], [-4.263, 4.261, 13.64], [-4.245, 8.491, 13.642], [4.223, 8.507, 13.708], [-0.004, 4.254, 13.706], [0.01, 8.494, 13.719], [-4.25, 6.372, 13.578], [-4.252, 10.628, 13.571], [0.002, 2.128, 13.566], [-0.003, 6.376, 13.565], [-4.246, 2.119, 13.566], [-2.111, 6.363, 13.876], [-2.122, 10.634, 13.831], [-6.376, 6.399, 13.879], [2.14, 6.359, 13.846], [-2.135, 2.152, 13.844], [-2.144, 4.28, 15.639], [-2.135, 8.538, 15.595], [-6.37, 4.219, 15.602], [-6.355, 8.477, 15.633], [2.122, 8.512, 15.601], [-4.273, 4.241, 15.671], [-4.244, 8.531, 15.676], [-8.511, 4.293, 15.792], [-0.007, 4.263, 15.747], [-0.009, 8.475, 15.814], [-4.218, 6.385, 15.667], [-4.153, 10.672, 15.654], [-0.087, 2.166, 15.654], [0.117, 6.356, 15.655], [-0.064, 10.591, 15.649], [-6.034, 14.023, 17.964], [-6.605, 11.44, 17.941], [-2.933, 17.418, 18.153], [-3.457, 14.857, 18.117], [-8.003, 15.715, 18.12], [-8.595, 13.166, 18.129], [-9.187, 10.606, 18.138], [-5.468, 16.543, 18.143], [-9.99, 17.401, 18.142], [-10.574, 14.856, 17.64], [-11.152, 12.304, 18.137], [-7.439, 18.258, 18.044], [-4.043, 12.299, 18.126], [-13.134, 13.994, 18.131], [-9.458, 19.947, 18.051], [-4.985, 15.093, 20.465], [-5.552, 12.55, 20.421], [-6.116, 10.017, 20.478], [-2.43, 15.954, 20.488], [-6.969, 16.805, 20.486], [-7.521, 14.249, 20.457], [-8.092, 11.703, 20.458], [-4.42, 17.65, 20.503], [-8.943, 18.504, 20.461], [-9.515, 15.942, 20.449], [-10.078, 13.412, 20.447], [-6.407, 19.352, 20.493], [-11.495, 17.65, 20.5], [-12.044, 15.102, 20.429], [-12.634, 12.557, 20.488], [-3.929, 16.198, 22.828], [-4.495, 13.649, 22.828], [-5.061, 11.1, 22.828], [-5.628, 8.552, 22.828], [-5.911, 17.897, 22.828], [-6.477, 15.348, 22.828], [-7.044, 12.799, 22.828], [-7.61, 10.251, 22.828], [-7.893, 19.596, 22.828], [-8.46, 17.047, 22.828], [-9.026, 14.498, 22.828], [-9.592, 11.95, 22.828], [-10.442, 18.746, 22.828], [-11.008, 16.198, 22.828], [-11.574, 13.649, 22.828], [-6.005, 13.932, 25.075], [-6.572, 11.383, 25.075], [-2.89, 17.33, 25.075], [-3.457, 14.782, 25.075], [-7.988, 15.631, 25.075], [-8.554, 13.082, 25.075], [-9.12, 10.534, 25.075], [-5.439, 16.481, 25.075], [-9.97, 17.33, 25.075], [-10.536, 14.782, 25.075], [-11.102, 12.233, 25.075], [-7.421, 18.18, 25.075], [-4.023, 12.233, 25.075], [-13.085, 13.932, 25.075], [-9.403, 19.879, 25.075]]}, "structure_relaxed_by_DFT": {"cell_angstrom": [[4.248, 8.495, 0.0], [-8.495, 4.248, 0.0], [0.0, 0.0, 30.575]], "elements": ["Mo", "Mo", "Mo", "Mo", "Mo", "N", "N", "N", "N", "N", "Mo", "Mo", "Mo", "Mo", "Mo", "Mo", "Mo", "Mo", "Mo", "Mo", "N", "N", "N", "N", "N", "Mo", "Mo", "Mo", "Mo", "Mo", "Mo", "Mo", "Mo", "Mo", "Mo", "N", "N", "N", "N", "N", "Mo", "Mo", "Mo", "Mo", "Mo", "Mo", "Mo", "Mo", "Mo", "Mo", "N", "N", "N", "N", "N", "Mo", "Mo", "Mo", "Mo", "Mo", "Mo", "Mo", "Mo", "Mo", "Mo", "N", "N", "N", "N", "N", "Mo", "Mo", "Mo", "Mo", "Mo", "Mo", "Mo", "Mo", "Mo", "Mo", "N", "N", "N", "N", "N", "Mo", "Mo", "Mo", "Mo", "Mo", "Pd", "Pd", "Pd", "Pd", "Pd", "Pd", "Pd", "Pd", "Pd", "Pd", "Pd", "Pd", "Pd", "Pd", "Pd", "Pd", "Pd", "Pd", "Pd", "Pd", "Pd", "Pd", "Pd", "Pd", "Pd", "Pd", "Pd", "Pd", "Pd", "Pd", "Pd", "Pd", "Pd", "Pd", "Pd", "Pd", "Pd", "Pd", "Pd", "Pd", "Pd", "Pd", "Pd", "Pd", "Pd", "Pd", "Pd", "Pd", "Pd", "Pd", "Pd", "Pd", "Pd", "Pd", "Pd", "Pd", "Pd", "Pd", "Pd", "Pd"], "positions_angstrom": [[-4.236, 4.249, 5.77], [-4.236, 8.496, 5.77], [-8.483, 4.249, 5.77], [0.012, 4.249, 5.77], [0.012, 8.496, 5.77], [-4.248, 6.371, 5.5], [-4.248, 10.618, 5.5], [-0.001, 2.123, 5.5], [-0.001, 6.371, 5.5], [-0.001, 10.618, 5.5], [-2.124, 6.373, 5.861], [-2.124, 10.621, 5.861], [-6.372, 6.373, 5.861], [2.124, 6.373, 5.861], [-2.124, 2.125, 5.861], [-2.12, 4.246, 7.546], [-2.12, 8.494, 7.546], [-6.368, 4.246, 7.546], [-6.368, 8.494, 7.546], [2.127, 8.494, 7.546], [-4.248, 4.247, 7.765], [-4.248, 8.495, 7.765], [4.247, 8.495, 7.765], [-0.001, 4.247, 7.765], [-0.001, 8.495, 7.765], [-4.254, 6.371, 7.66], [-4.254, 10.619, 7.66], [-0.006, 2.124, 7.66], [-0.006, 6.371, 7.66], [-0.006, 10.619, 7.66], [-2.124, 6.372, 9.612], [-2.124, 10.619, 9.612], [-6.372, 6.372, 9.612], [2.124, 6.372, 9.612], [-2.124, 2.124, 9.612], [-2.124, 4.248, 9.722], [-2.124, 8.496, 9.722], [-6.372, 4.248, 9.722], [2.124, 4.248, 9.722], [2.124, 8.496, 9.722], [-4.248, 4.248, 9.832], [-4.248, 8.496, 9.832], [0.0, 0.0, 9.832], [0.0, 4.248, 9.832], [0.0, 8.496, 9.832], [-4.248, 6.369, 11.517], [-4.248, 10.608, 11.509], [-0.005, 2.13, 11.492], [0.004, 6.359, 11.491], [-4.248, 2.132, 11.504], [-2.119, 6.373, 11.73], [-2.124, 10.618, 11.721], [-6.378, 6.37, 11.728], [2.122, 6.376, 11.72], [-2.123, 2.119, 11.718], [-2.126, 4.25, 11.785], [-2.137, 8.49, 11.784], [-6.362, 4.253, 11.782], [2.124, 4.247, 11.786], [2.124, 8.496, 11.794], [-4.248, 4.255, 13.524], [-4.241, 8.487, 13.533], [4.229, 8.508, 13.665], [-0.0, 4.249, 13.605], [0.021, 8.483, 13.673], [-4.248, 6.372, 13.602], [-4.249, 10.623, 13.595], [0.002, 2.127, 13.562], [0.0, 6.37, 13.561], [-4.243, 2.119, 13.586], [-2.115, 6.361, 13.873], [-2.124, 10.62, 13.842], [-6.38, 6.391, 13.869], [2.133, 6.367, 13.85], [-2.129, 2.14, 13.846], [-2.144, 4.265, 15.597], [-2.151, 8.512, 15.552], [-6.345, 4.227, 15.551], [-6.344, 8.477, 15.601], [2.123, 8.496, 15.582], [-4.26, 4.228, 15.551], [-4.23, 8.512, 15.563], [-8.495, 4.285, 15.768], [0.004, 4.255, 15.649], [-0.003, 8.461, 15.786], [-4.251, 6.368, 15.706], [-4.215, 10.68, 15.69], [-0.052, 2.131, 15.666], [0.057, 6.377, 15.666], [-0.035, 10.556, 15.675], [-6.051, 14.038, 17.91], [-6.619, 11.45, 17.91], [-2.954, 17.433, 18.091], [-3.474, 14.866, 18.078], [-8.015, 15.743, 18.054], [-8.603, 13.182, 18.051], [-9.204, 10.627, 18.096], [-5.477, 16.552, 18.081], [-10.007, 17.413, 18.054], [-10.588, 14.87, 17.575], [-11.158, 12.328, 18.068], [-7.447, 18.282, 17.977], [-4.063, 12.314, 18.041], [-13.153, 13.999, 18.082], [-9.479, 19.959, 17.995], [-4.991, 15.098, 20.388], [-5.551, 12.557, 20.338], [-6.12, 10.026, 20.41], [-2.437, 15.964, 20.414], [-6.977, 16.808, 20.404], [-7.527, 14.254, 20.382], [-8.096, 11.714, 20.381], [-4.428, 17.656, 20.423], [-8.954, 18.505, 20.375], [-9.524, 15.942, 20.346], [-10.083, 13.415, 20.357], [-6.416, 19.359, 20.424], [-11.501, 17.647, 20.417], [-12.046, 15.104, 20.342], [-12.642, 12.559, 20.404], [-3.931, 16.191, 22.736], [-4.498, 13.642, 22.736], [-5.064, 11.093, 22.736], [-5.63, 8.545, 22.736], [-5.914, 17.89, 22.736], [-6.48, 15.341, 22.736], [-7.046, 12.792, 22.736], [-7.613, 10.244, 22.736], [-7.896, 19.589, 22.736], [-8.462, 17.04, 22.736], [-9.029, 14.492, 22.736], [-9.595, 11.943, 22.736], [-10.445, 18.739, 22.736], [-11.011, 16.191, 22.736], [-11.577, 13.642, 22.736], [-6.008, 13.925, 24.983], [-6.574, 11.376, 24.983], [-2.893, 17.323, 24.983], [-3.459, 14.775, 24.983], [-7.99, 15.624, 24.983], [-8.557, 13.076, 24.983], [-9.123, 10.527, 24.983], [-5.442, 16.474, 24.983], [-9.973, 17.323, 24.983], [-10.539, 14.775, 24.983], [-11.105, 12.226, 24.983], [-7.424, 18.173, 24.983], [-4.026, 12.226, 24.983], [-13.088, 13.925, 24.983], [-9.406, 19.872, 24.983]]}, "notes_on_the_results": {"warnings": ["By PET-MAD's energies of known phases, these two would react, by 0.05 eV an atom. This is their contact before any new phase has grown."]}, "run_times": ["search of a film's placings with PET-MAD (150 atoms): 68 s on 16 vCPUs (AMD EPYC).", "r²SCAN+rVV10 relaxation of a slab, 5 runs (60 to 150 atoms): 72 to 2,061 s each on 16 vCPUs (AMD EPYC, Intel Xeon)."]}